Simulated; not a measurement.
{"formula": "FeSi4As4", "space_group": "P1", "property": "point defect", "of": {"defect": "N on As's site", "site": ["As", "1a", 0.7621, 0.6573, 0.5694]}, "method": {"name": "r²SCAN supercell at one k-point, searched from several starting structures in PBEsol, corrected for its size, and set against HSE06's band edges", "program": "VASP 6.6.1, with our DFT code for the band edges and the permittivity, and pydefect 0.10.1 for the correction"}, "notes": ["An electron that might trap itself beside it wasn't sought. Only the nearest neighbours are listed, so longer bonds may be left out. HSE06 may make the gap of a non-magnetic compound of Fe far too wide, as it does pyrite's by over 1 eV, so levels may lie nearer one edge or both than is given. The edges' error also passes into the formation energies of charged states, and of those with a shallow or localised carrier.", "The remaining notes are on the crystal's structure and ground state.", "r²SCAN puts the magnetic metals Cr, Fe and Co too low in energy beside many of their compounds, so one that has been made can seem unstable, most of all where that element is among its competing phases.", "The gap in r²SCAN is typically 20 to 30% too narrow, by our tests."], "caution": "Some of these results are doubtful; see the notes after them.", "values": {"host_band_gap_eV": 1.75, "stable_charges": [0, -2], "further_charges_may_be_stable": true, "transition_levels": [{"charges": "0/-2", "above_valence_band_eV": 1.55, "below_conduction_band_eV": 0.2}], "formation_energy_with_fermi_level_at_valence_band_top_eV": {"0": 2.51, "-1": 4.13, "-2": 5.6}, "formation_energy_with_fermi_level_in_mid_gap_eV": 2.51, "growth_for_these_energies": {"favours_the_defect": "most", "chemical_potentials_from_elements_at_0_K_eV": {"N": -2.05, "As": -0.04}, "in_equilibrium_with": ["the phases into which the crystal would decompose, in its place", "solid SiAs₂ from the Materials Project", "solid FeSi₂ from the Materials Project", "solid FeAs₂ from the Materials Project", "solid Si₃N₄ from the Materials Project"]}, "capture_of_a_carrier": {"charge_before": -2, "captures": "hole", "zero_phonon_line_eV": 1.47, "relaxation_energy_eV": 0.43, "mean_phonon_energy_meV": 18, "huang_rhys_factor": 23.2, "classical_barrier_to_nonradiative_capture_eV": 0.63, "emission_peak_if_radiative_eV": 1.04, "emission_width_at_300_K_eV": 0.36}}, "structure": {"cell": {"a": 5.073, "b": 5.781, "c": 6.3, "alpha": 85.16, "beta": 68.42, "gamma": 70.17}, "sites": [["Fe", "1a", 0, 0, 0], ["Si", "1a", 0.2402, 0.3536, 0.4351], ["Si", "1a", 0.3345, 0.6206, 0.8926], ["Si", "1a", 0.6936, 0.7943, 0.2132], ["Si", "1a", 0.8551, 0.98, 0.7082], ["As", "1a", 0.1617, 0.0223, 0.3142], ["As", "1a", 0.3335, 0.2321, 0.7744], ["As", "1a", 0.6372, 0.4163, 0.1194], ["As", "1a", 0.7621, 0.6573, 0.5694]], "relaxed_in": "r²SCAN", "starting_structure": "a calculated one from the Alexandria database"}, "ground_state": {"method": "r²SCAN", "program": "our DFT code", "energy_above_hull_meV_per_atom": 82, "magnetic_order": "none"}, "notes_on_the_results": {"notes": ["Charges from +2 to −2 were calculated, in a supercell of 54 atoms whose images lie 9.8 Å apart. There, at one mean-value k-point, away from Γ, VASP relaxed 19 defect structures with PBEsol, and then, with r²SCAN, the best at each charge that the defect held. A relaxation stops, often at its first step in the second functional, once it is predicted to gain under 4 meV more in the first or 8 meV in the second, and that gain is counted. One that runs out of steps may have up to 50 meV left. The size correction (after Kumagai and Oba) uses a static permittivity of 18 to 21 by axis. Of three sites it is on the one that is lowest at a charge of 0, by 0.11 and 0.23 eV in PBEsol. Its other charges were started only there, and on another site its levels may differ. Of the four sites that As has, only three were calculated.", "Aligned by the mean electrostatic potential, HSE06's valence-band top lies 0.50 eV below r²SCAN's, and its conduction-band bottom 0.06 eV above r²SCAN's, whose gap is 1.18 eV with the supercell's settings. Unless it is said below, a deep level stays put while those edges move, so its depth changes by that edge's shift.", "The level (0/−2) takes more than one electron at once, but there the charge −1 lies 0.08 eV higher, so near that a negative U isn't shown.", "At a charge of 0, it has 4 Si at 1.90 to 2.15 Å, where As had 4 Si at 2.35 to 2.43 Å. At a charge of −2, it has 3 Si at 1.81 Å, where As had 4 Si at 2.35 to 2.43 Å (of which 1 Si is now 3.00 Å away), and lies 0.7 Å off the site, and one Si atom has moved 1.0 Å towards the defect's site.", "These energies put the crystal 82 meV per atom above its competing phases of other formulas, so it is taken as level with them, which narrows the chemical potentials' range or fixes them.", "At a charge of −2 the defect can capture a hole from the valence-band top, which frees 1.47 eV. The atoms then move, by 4.9 amu^½ Å in mass-weighted distance, and give 0.43 eV to phonons, so the emission peaks at 1.04 eV. Of that relaxation, 0.02 eV is the correction for the cell's size, mostly for the ions' polarisation beyond it. The motion and its forces are only those within the cell. By the forces that set off that motion, the phonons' mean energy is 18 meV, and so the Huang–Rhys factor is 23. That makes the band 0.21 eV wide at half its height in the cold, and 0.36 eV at 300 K. The two states' parabolas cross 0.63 eV up, which is the classical barrier to capture without light. Any error in HSE06's gap passes into these energies. This capture is at the level (−1/−2), 1.47 eV above the valence-band top and 0.28 eV below the conduction-band bottom. That isn't among the levels above, since the state at a charge of −1 misses being stable by 0.08 eV where it comes nearest. In that state, with one unpaired electron and 42% of the atoms' spin on one Fe, it has 3 Si at 1.81 to 1.89 Å, where As had 4 Si at 2.35 to 2.43 Å (of which 1 Si is now 2.96 Å away), and lies 0.5 Å off the site. Stiff modes rule the phonons' mean energy, so the Huang–Rhys factor is a lower bound. In our tests in GaN, this method's emission peaks were 0.15 to 0.9 eV too low.", "That near the conduction-band bottom, and at so high a charge, (0/−2) may not lie in the gap at all, given the error of the correction for the cell's size.", "N₂ is taken as no richer than at 1000 K and 1 bar, and all else is at 0 K. No growth is in equilibrium with so unstable a crystal. Its own atoms' chemical potentials are on average 0.08 eV higher than those that are used, and one element's may be many times that, which would shift the formation energies, but not the levels."], "on_the_method": {"known_error": "This sort of defect wasn't checked systematically, but donors' levels deeper than 0.1 eV were 0.4 eV from measured ones on average, and anion vacancies' 0.6 eV; formation energies were 0.5 eV off for Schottky and Frenkel pairs, nearly all in halides, and a like calculation of neutral oxygen vacancies was 0.8 eV off."}}, "run_times": {"this_property": ["Our DFT code, r²SCAN single point (9 atoms, 75 k-points): 14 s on 4 vCPUs (AMD EPYC).", "Our DFT code, HSE06 single point with band energies (9 atoms, 120 k-points, bands at 8 k-points): 4.3 min on 16 vCPUs (AMD EPYC).", "Our DFT code, r²SCAN single point with band energies (9 atoms, 150 k-points, bands at 4 k-points): 14 s on 4 vCPUs (AMD EPYC).", "Our DFT code, r²SCAN DFPT Γ-point phonons, permittivity and Born charges with their ground state (9 atoms, 150 k-points, further k-points of its own for the field's response): 55 s on 16 vCPUs (AMD EPYC).", "pydefect, finite-size charge corrections, 17 runs: 2 to 3 s each on 4 vCPUs (AMD EPYC), summing to 39 s.", "Its runs, timed or not, include those on the perfect crystal, and any on an element, but not those behind its hull of competing phases."]}}